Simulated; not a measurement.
{"formula": "NaMgBr2Cl", "space_group": "Cmcm", "property": "band gap", "method": {"name": "HSE06, without phonons or spin–orbit coupling, but for the values that name the coupling", "program": "dft"}, "notes": ["HSE06's band edges were sought on its k-mesh, at points where the ground state's bands lie at or near their edges, and where its own levels pointed to a narrower gap. So a place that symmetry doesn't fix is usually taken from those bands, and is only rough.", "Coordinates of k are in the reciprocal axes of the conventional cell."], "structure": {"cell": {"a": 3.889, "b": 13.05, "c": 9.519}, "sites": [["Na", "4c", 0, 0.2748, 0.25], ["Mg", "4a", 0, 0, 0], ["Br", "8f", 0, 0.3653, 0.557], ["Cl", "4c", 0, 0.9304, 0.25]], "relaxed_in": "r²SCAN", "starting_structure": "a calculated one from the Alexandria database"}, "values": {"band_gap_eV": 5.12, "gap_type": "indirect, but nearly direct", "valence_top_at": "near k = (0.12, 0, 0)", "conduction_bottom_at": "Γ", "least_direct_gap_eV": 5.14, "least_direct_gap_at": "Γ", "band_gap_with_spin_orbit_eV": 5.06}, "ground_state": {"method": "r²SCAN", "program": "dft", "energy_above_hull_meV_per_atom": 36, "band_gap_eV": 4.72, "magnetic_order": "none"}, "notes_on_the_results": {"notes": ["At their nearest, the two edges' k-points lie 0.19 Å⁻¹ apart.", "The gap with spin–orbit coupling is HSE06's, less the 0.06 eV that the coupling takes from the gap in r²SCAN on this structure."], "on_the_method": {"known_error": "In our tests on ten ionic halides to which it gave 4 to 6 eV, HSE06 was 1.1 to 2.6 eV narrower than the measured band gap."}}, "run_times": {"this_property": ["HSE06 single point with band energies (10 atoms, 24 k-points, bands at 5 k-points): 15 s on 16 vCPUs (AMD EPYC).", "r²SCAN+SOC single point with band energies (10 atoms, 48 k-points, with a search for the band edges over many further k-points): 11 s on 16 vCPUs (Intel Xeon).", "Together these used 6.9 vCPU-minutes.", "Of these, the runs added for a study of the band edges with spin–orbit coupling (methods run: r²SCAN+SOC) used 2.9 vCPU-minutes.", "A calculation may also rest on runs that weren't added for it."]}}